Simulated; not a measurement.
{"step": "CH3CH2OH* → CH2CH2OH* + H*", "covered_by": "O*, 12 in the cell, or 10.7 a nm²", "face": "Mo(110)", "about": "Part of a network of reactions for the thermal atomic layer deposition of Mo on itself. The slab was cut from the crystal at rev-vdW-DF2's lattice (a = 3.149 Å), and is 6.7 Å thick, with its lowest 50% of atoms held. In rev-vdW-DF2's tests of this slab with Cl, CO and an adatom, a finer k-mesh than the energies' moved an energy of adsorption by up to 0.03 eV (1.5%), a wider cell (where the site was the same) by 0.02 eV (0.8%), and more held layers by 0.02 eV (0.9%), where the percentages are of those energies' mean size. ", "method": "Plane-wave PAW DFT in our DFT code. rev-vdW-DF2 made the structures and vibrations, from starts that learned potentials proposed, and r²SCAN+rVV10, optB88-vdW and RPBE are single points on those structures. optB88-vdW is close kin to rev-vdW-DF2, so their agreement shows little. RPBE has no dispersion, so it binds large fragments too weakly, to the slab and to each other. A star marks what is adsorbed. Energies are electronic, with no zero-point energy unless they say so. PET-MAD ran with D3 dispersion. The slab is Mo64, with its lowest 32 atoms held, in a cell of 1.12 nm² by 25 Å, with a dipole correction. Its k-mesh is 2×2 shifted for structures and 3×3 for energies, which are extrapolated from a Gaussian smearing of 0.2 eV. Each energy had a search for lower electronic states. rev-vdW-DF2's also tested for a magnet, and the other methods have spin only where it found one. In a bond or a structure the slab's atoms are marked (s) and the layer's (l), and z is from the slab's highest atom under the layer alone. Atoms count as bonded within 1.22 times the sum of their covalent radii plus 0.1 Å, and hollows of different stacking aren't told apart. Wavenumbers are with the slab held still, so by the reduced mass the stretch of a bond to one of its atoms is too low, by up to about half where that atom is much the lighter. The layer is held still too, so the stretch of a heavy atom's bond to one of its light atoms can be several times too low. The layer's copies are spectators, and whatever the equation names is added to them. Every structure has that same count, which stay whole on the slab but are arranged anew, and its energy is taken against the layer alone, as its own search arranged it, which needn't be the lowest way. What is added can squeeze the spectators into the rest of a small cell, which can cost more than on a wide face at this coverage. Only a metal atom that is added, bare or in a complex, may bond to spectators, and not if one of its ligands is their like. Any other bond to one counts as another species, and so as another step. Whether such a layer would form, or last at a process's temperature, isn't tested here. Each reactant and product is at its lowest found, in a cell of its own with the whole layer.", "the_layer_alone_in_rev-vdW-DF2": {"copies_by_their_bonds": {"O to 3 Mo": 11, "O to 4 Mo": 1}}, "search": "The learned potential PET-MAD began 18 scans and 40 guesses with the bonds half made, tried tops in 64 further arrangements of the spectators, and refined the lowest. DFT tried 3 of its lowest paths, and a lower one may exist. Moves between sites, of the spectators too, are taken to be faster than the step.", "known_errors": ["Against 15 barriers of small molecules on Ru, Rh, Ir and NiAl, derived from measurements (three are those of functionals that match molecular beams, one of them RPBE), the mean absolute error was 0.41 eV (46% of the mean size) in rev-vdW-DF2, 0.50 (55%) in r²SCAN+rVV10, 0.35 (39%) in optB88-vdW and 0.16 (18%) in RPBE. On average rev-vdW-DF2 put the 7 from the gas 0.56 eV (77%) too low, the 5 splittings on the surface 0.29 eV (31%) too low and the 3 recombinations 0.28 eV (22%) too high. In rev-vdW-DF2, 29 differences between them of over 0.2 eV (0.87 on average) were 58% off, and 86% had the right sign. So rev-vdW-DF2 missed our pass mark (0.2 eV and 25%, with differences under 50% off and 85% right in sign). RPBE met it. Trends between faces are barely tested. No measured case had a halogen, a precursor or a large ligand, or was on Mo or a silicide.", "That check is of clean faces. Among spectators only two values were checked, water's binding among O on Ru and CO's barrier to burning among O on Rh (with 0.44 of a layer, against the measured 0.5), and the mean absolute error was 0.18 eV (20% of the mean size) in rev-vdW-DF2, 0.33 (37%) in r²SCAN+rVV10, 0.18 (21%) in optB88-vdW and 0.27 (30%) in RPBE. These are too few for a pass.", "A lower arrangement may exist. A fragment that is no step's reactant has seldom had such a start.", "Of 161 random states and tops on covered faces, a search twice as long from another seed found one lower by over 0.1 eV for 29 (18%), by 1.12 eV at most, and only a higher one for 25. It found one for 1 of the 2 that had none.", "In 14 random cases with no spin in the narrower cells, VASP's r²SCAN+rVV10 gave the saddles' heights over their two ends within 0.008 eV of this program's on average (1.0% of their mean size), and 0.04 eV at worst."], "outcome": "The top is a saddle that was converged on DFT's forces, with a negative curvature along its mode. DFT relaxations from its two sides gave the structures before and after it. Those could stop at 0.05 eV/Å, so either may be a shelf and no true minimum.", "top_above_the_reactants_eV": {"covered": {"rev-vdW-DF2": 1.0, "r²SCAN+rVV10": 1.05, "optB88-vdW": 1.13, "RPBE": 1.32, "range": "0.32 eV, 28% of their mean size (0.13 eV without RPBE)"}, "clean": {"rev-vdW-DF2": 0.63, "r²SCAN+rVV10": 0.64, "optB88-vdW": 0.71, "RPBE": 0.92}}, "top_above_the_free_molecule_eV": {"covered": {"r²SCAN+rVV10": -0.29, "optB88-vdW": -0.11, "RPBE": 1.09, "signs": "differ, but only by RPBE's"}, "clean": {"rev-vdW-DF2": -0.29, "r²SCAN+rVV10": -0.44, "optB88-vdW": -0.25, "RPBE": 0.78}}, "top_above_the_products_eV": {"covered": {"rev-vdW-DF2": 0.97, "r²SCAN+rVV10": 1.14, "optB88-vdW": 1.0, "RPBE": 0.79, "range": "0.35 eV, 36% of their mean size (0.17 eV without RPBE)"}, "clean": {"rev-vdW-DF2": 1.19, "r²SCAN+rVV10": 1.3, "optB88-vdW": 1.19, "RPBE": 1.1}}, "reaction_energy_eV": {"covered": {"rev-vdW-DF2": 0.03, "r²SCAN+rVV10": -0.09, "optB88-vdW": 0.14, "RPBE": 0.53, "range": "0.62 eV, 314% of their mean size (0.23 eV without RPBE)", "signs": "differ"}, "clean": {"rev-vdW-DF2": -0.55, "r²SCAN+rVV10": -0.67, "optB88-vdW": -0.47, "RPBE": -0.18}}, "rise_of_the_top_from_the_clean_face_eV": {"r²SCAN+rVV10": 0.15, "optB88-vdW": 0.14, "RPBE": 0.31, "signs": "agree"}, "rates": {"about": "By transition-state theory, at kT/h over the highest in free energy of the top and the two sides, with no tunnelling, diffusion or count of equivalent paths. Where two fragments meet, a constant is per site, and is to be multiplied by both coverages. The adsorbate's atoms vibrate harmonically on a rigid slab, with imaginary modes and those under 50 cm⁻¹ raised to that, which understates the entropy of what is loosely bound. They leave out the layer's own vibrations and the entropy of its arrangements.", "°C": [200, 300, 400], "forward": {"rev-vdW-DF2_zero_point_change_to_the_top_eV": -0.16, "rev-vdW-DF2_prefactor_over_the_top_at_300_°C_per_s": "4.8e+11", "log10_rate_constant_per_s": {"rev-vdW-DF2": [2.7, 4.3, 5.4], "r²SCAN+rVV10": [2.2, 3.9, 5.1], "optB88-vdW": [1.3, 3.1, 4.4], "RPBE": [-0.7, 1.5, 3.0], "range": [3.4, 2.8, 2.4], "range_without_RPBE": [1.4, 1.2, 1.0]}}, "backward": {"rev-vdW-DF2_zero_point_change_to_the_top_eV": -0.03, "rev-vdW-DF2_prefactor_over_the_top_at_300_°C_per_s": "1.5e+13", "log10_rate_constant_per_s": {"rev-vdW-DF2": [3.2, 5.0, 6.2], "r²SCAN+rVV10": [1.4, 3.5, 5.0], "optB88-vdW": [2.9, 4.7, 6.0], "RPBE": [5.1, 6.5, 7.6], "range": [3.7, 3.0, 2.6], "range_without_RPBE": [1.8, 1.5, 1.2]}}, "from_the_gas": {"about": "Of an ideal gas that is trapped at every collision, and then either leaves or takes this step, on 15 sites a nm². It assumes a free way to where the path begins, which may be a ready hole in the layer, so the real chance may be orders of magnitude lower.", "collisions_per_site_and_s_at_10_Pa": [12000.0, 11000.0, 10000.0], "log10_chance_per_collision_if_the_way_in_is_free": {"rev-vdW-DF2": [-2.7, -3.0, -3.3], "r²SCAN+rVV10": [-1.3, -1.9, -2.3], "optB88-vdW": [-3.2, -3.4, -3.6], "RPBE": [-16.0, -14.0, -12.6], "range": [14.7, 12.1, 10.3], "range_without_RPBE": [1.9, 1.5, 1.3]}}}, "in_rev-vdW-DF2": {"apart": {"CH3CH2OH*": "O to 2 Mo", "CH2CH2OH*": "C to 2 Mo; O to 2 Mo", "H*": "H to 2 Mo"}, "along_the_path": {"before": {"eV_against_the_top_on_the_structures_mesh": -0.73, "parting_C1–H4_Å": 1.1, "bonded": "O to 2 Mo"}, "top": {"eV_against_the_top_on_the_structures_mesh": 0.0, "parting_C1–H4_Å": 1.61, "bonded": "C to 1 Mo; H to 3 Mo; O to 2 Mo"}, "after": {"eV_against_the_top_on_the_structures_mesh": -0.2, "parting_C1–H4_Å": 2.19, "bonded": "C to 1 Mo; H to 3 Mo; O to 2 Mo"}}, "at_the_top": {"bonds_to_the_slab_Å": {"C1–Mo(s)": [2.42], "H4–Mo(s)": [1.83, 2.14, 2.17], "O8–Mo(s)": [2.31, 2.36]}, "own_bonds_Å": {"C1–H2": 1.1, "C1–H3": 1.1, "C1–C5": 1.5, "C5–H6": 1.1, "C5–H7": 1.1, "C5–O8": 1.53, "O8–H9": 0.98}, "bader_charge_e": -0.34, "bader_charges_e": {"C1": -0.21, "H2": 0.07, "H3": 0.05, "H4": -0.21, "C5": 0.34, "H6": 0.04, "H7": 0.06, "O8": -1.06, "H9": 0.59}, "work_function_eV": {"the_layer_alone": 5.94, "with_it": 5.05}, "wavenumbers_cm-1": "842i 119 132 197 223 287 327 490 519 656 718 759 901 1005 1067 1135 1190 1234 1322 1396 1442 1555 2965 2975 3020 3038 3535", "to_the_nearest_spectators_Å": ["H2–O(l) 2.32", "O8–O(l) 2.82", "H4–O(l) 2.87"], "structure_Å": "C1 0.00 0.00 2.28; H2 0.47 -0.98 2.44; H3 -0.99 -0.01 2.75; H4 -0.82 0.47 0.97; C5 0.86 1.12 2.75; H6 0.53 1.55 3.72; H7 1.93 0.87 2.80; O8 0.76 2.29 1.78; H9 0.71 3.14 2.28; Mo(s) 0.39 -0.42 -0.07; Mo(s) -2.44 -0.43 -0.16; Mo(s) -0.54 2.25 -0.18; Mo(s) 2.10 2.35 -0.10; O(l) 2.10 -1.60 0.90; O(l) -1.84 3.10 1.08; O(l) -3.68 0.53 1.09"}}, "doubts": ["The barrier to getting through the layer from the gas has no estimate here, and may be what limits this step."], "run_times": ["a search for a fragment's layers with the learned potential PET-MAD (89 atoms): 1,288 s on 16 vCPUs (AMD EPYC).", "anneals by molecular dynamics, and relaxations with a learned potential, and not DFT (76 atoms): 125 s on one shared H100.", "relaxations with a learned potential, and not DFT (76 atoms): 2 s on one shared H100.", "rev-vdW-DF2 relaxation of a slab in our DFT code, 5 runs (76 atoms): 40 to 229 s each on 16 vCPUs (AMD EPYC, Intel Xeon).", "rev-vdW-DF2 single point on a slab in our DFT code, with a search for lower electronic states, 4 runs (76 to 85 atoms): 20 to 634 s each on 16 vCPUs (AMD EPYC).", "a search for a fragment's poses with the learned potential PET-MAD (73 atoms): 307 s on 16 vCPUs (AMD EPYC).", "a search for a step's saddles with the learned potential PET-MAD, 2 runs (73 to 85 atoms): 864 to 1,697 s each on 16 vCPUs (AMD EPYC, Intel Xeon).", "a search for a fragment's poses among spectators with the learned potential PET-MAD (85 atoms): 264 s on 16 vCPUs (Intel Xeon).", "rev-vdW-DF2 search for a saddle and its ends in our DFT code, with the learned potential PET-MAD choosing the steps (85 atoms): 2,662 s on 16 vCPUs (Intel Xeon).", "r²SCAN+rVV10 single point on a slab in our DFT code, with a search for lower electronic states, 2 runs (76 to 85 atoms): 150 to 278 s each on 16 vCPUs (AMD EPYC, Intel Xeon).", "optB88-vdW single point on a slab in our DFT code, with a search for lower electronic states, 2 runs (76 to 85 atoms): 62 to 68 s each on 16 vCPUs (AMD EPYC).", "RPBE single point on a slab in our DFT code, with a search for lower electronic states, 2 runs (76 to 85 atoms): 35 to 79 s each on 16 vCPUs (AMD EPYC).", "rev-vdW-DF2 force constants of an adsorbate by finite differences in our DFT code, 2 runs (85 atoms): 1,018 to 1,124 s each on 16 vCPUs (Intel Xeon)."]}